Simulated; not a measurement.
{"formula": "YNi", "space_group": "Pnma", "property": "relaxed structure and ground state", "method": {"name": "B3LYP", "program": "dft", "in_general": "The crystal is relaxed with density functional theory in a plane-wave PAW code, using B3LYP, a hybrid functional that was fitted to molecules, with a fifth of exact exchange, with spin. DFT starts from a learned potential's guess (PET-MAD or PET-OMat) where that lies near the starting structure, and from the starting structure too where the guess goes far. A few collinear magnetic orders are tried wherever a moment survives, and the relaxation keeps the starting symmetry unless such an order lowers it. All this is at 0 K, for perfectly ordered crystals, without zero-point energy, spin–orbit coupling, a Hubbard U or long-range dispersion forces. Here r²SCAN relaxes each crystal first and searches its magnetic orders. B3LYP then relaxes it again on a coarser k-mesh, and its energy is corrected to the usual mesh by the change that r²SCAN shows between the two. In HSE06, where we tested it, that leaves an error of about 2 meV per atom in an insulator, and up to 20 in a metal. Where both functionals give a crystal no moments and a gap of over 0.15 eV, and r²SCAN shows that the coarser mesh displaces its structure, that is corrected in the same way.", "caveats": ["Elemental Ni's magnetic order and energy are in doubt, since its d orbitals have several states. In our tests in HSE06, a ferromagnet of lower symmetry lay 0.05 eV per atom below the cubic one that was compared."]}, "notes": ["B3LYP began from r²SCAN's result, and ran on a coarser k-mesh. Its energy is corrected to the usual mesh by the change that r²SCAN shows between the two, which in a metal leaves it uncertain by 5 to 20 meV per atom.", "Elemental Ni's magnetic order and energy are in doubt, since its d orbitals have several states. In our tests in HSE06, a ferromagnet of lower symmetry lay 0.05 eV per atom below the cubic one that was compared."], "values": {"volume_Å3_per_atom": 20.48, "density_g_per_cm3": 5.98, "formation_energy_eV_per_atom": -0.578, "band_gap_eV": 0.0, "magnetic_order": "none"}, "structure": {"cell": {"a": 6.99, "b": 4.364, "c": 5.37}, "sites": [["Y", "4c", 0.1828, 0.25, 0.135], ["Ni", "4c", 0.0381, 0.25, 0.6327]], "relaxed_in": "B3LYP", "starting_structure": "a measured one from the Crystallography Open Database", "before_relaxation": {"space_group": "Pnma", "cell": {"a": 7.156, "b": 4.124, "c": 5.515}, "sites": [["Y", "4c", 0.1798, 0.25, 0.1325], ["Ni", "4c", 0.0357, 0.25, 0.6233]]}}, "measured": ["Measured at an unlisted temperature: a = 7.156 Å, b = 4.124 Å and c = 5.515 Å (Klepp and Parthé, Acta Crystallographica B 36, 3093, 1980; COD 2106095). The relaxed volume is 0.7% larger. In the measured cell, the relaxed fractional coordinates put every atom within 0.06 Å of its measured place. One Ni atom's 2 nearest Ni in the measured crystal lie at a mean of 2.52 Å, and in the relaxed one the same atoms lie at a mean of 2.66 Å. Either the calculation or the measurement may be at fault, since published coordinates are often much less sure than the cell."], "notes_on_the_results": {"notes": ["Relaxed YNi: space group Pnma, 8 atoms in the primitive cell, 20.48 Å³ per atom, 5.98 g/cm³", "Neighbours: Y has 7 Ni at 2.86 to 2.95 Å and 8 Y (4 at 3.59, 2 at 3.66 and 2 at 3.71 Å). Ni has 2 Ni at 2.66 Å and 7 Y at 2.86 to 2.95 Å.", "Formation energy: −0.578 eV per atom, from hcp Y (space group P6_3/mmc, antiferromagnetic in the lowest state that our search found in B3LYP, unlike the real metal) and ferromagnetic fcc Ni (space group Fm-3m).", "Magnetism: no moments. No lower state with moments came from a search in r²SCAN, or from a start with high spins in B3LYP.", "r²SCAN had relaxed the crystal to 20.09 Å³ per atom.", "Band gap (B3LYP): none, so it is a metal."]}, "run_times": {"this_calculation": ["r²SCAN single point, 12 runs (8 atoms): from 9 s (200 k-points, light settings) to 27 s (200 k-points, spin-polarised, light settings) on 4 vCPUs (Intel Xeon), summing to 3.3 min.", "r²SCAN single point, 2 runs (16 atoms, 5×5×5 k-mesh, spin-polarised, light settings): 18 to 30 s each on 16 vCPUs.", "r²SCAN relaxation (8 atoms, 240 k-points, 5 steps): 7 s on 16 vCPUs (AMD EPYC).", "B3LYP single point, 3 runs (8 atoms, 90 k-points): from 57 s to 3.7 min (spin-polarised) on 16 vCPUs (AMD EPYC), summing to 8.0 min.", "B3LYP relaxation, 2 runs (8 atoms, 90 k-points): 4.5 min (8 steps) and 9.0 min (7 steps) on 16 vCPUs (AMD EPYC).", "Together these used 6.2 vCPU-hours."]}}